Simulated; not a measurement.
{"material": "amorphous SiO₂/largely crystalline HfO₂ with an oxide layer of 50% Pa and 50% Ta, at 3.6×10¹⁴ cations/cm²", "family": "thinner and thicker dipole layers between amorphous silica and largely crystalline hafnia", "design": {"dopant": "Ta", "codopant": "Pa", "share": 50, "cations": 4}, "added_cations_1e14_per_cm2": {"Pa": 1.81, "Ta": 1.81}, "method": "Learned potentials made this structure. NEP89 quenched the two films, and PET-MAD relaxed them, and then, with every mass set to 25 u, melted the middle of the stack at 5000 K, held it at 3200 K for 4.5 ps, cooled it to 1400 K in 9 ps and then to 100 K, and relaxed it. r²SCAN at 500 eV (PAW, Γ point, dipole correction) then relaxed it for up to 12 steps, towards 0.12 eV/Å. Atoms tagged 0 stayed where the potentials put them, and those tagged 2 moved as one body. The undoped stacks' and crystalline oxides' values were calculated beforehand in the DFT code, with the same PAW files. A threshold shift is the vacuum step of a blank, which is the same stack with a layer of HfO₂, less this stack's. The blank's layer has as many cations as this one. What HSE06 adds to the blank is taken from a blank with eight. No cell was tested for whether bonds still join the silica to the hafnia.", "check_against_measurements": "At this dose the method failed its check. With La, Al and Y, mean shifts from the blank were 0.165 V off, where predicting no shift gives 0.166, though the three came out in the measured order. From the stack with no layer, which wasn't the check's zero, they were 0.05 V off. The measured values were interpolated or scaled from other doses, and the other elements and quantities are unchecked at this one. No measured shift was compared for Pa. Measured with Ta alone, in other stacks: about +0.1 V from a cap of unknown dose (Sato et al., VLSI Symposium 2008).", "limits": "There is no silicon channel, gate metal or fixed charge, and the layer was put at the interface by hand. The potentials have no explicit long-range electrostatics. PET-MAD's energies favour large dipoles more than r²SCAN's do, so it probably exaggerates differences between layers. The slab's free faces can set its gap. The melt's height is fixed by an assumed volume for each oxide, which the added thickness mostly repeats.", "note": "This is one small glass. Its step scatters from glass to glass by 0.6 to 1.2 V, depending on the layer, so only the mean of many is a prediction. A state's shares are as the DFT code divides it among the atoms, and another division would give other shares.", "zero_of_the_shifts": "The blank only adds HfO₂ to HfO₂, which should shift nothing, yet its vacuum step lies 0.21 ± 0.05 V from that of the stack with no layer, for an unknown cause. So the zero of these shifts is unsure by about that much, and those from the blank were mostly more negative than the measured ones.", "threshold_shift_of_all_cells_V": {"mean": -0.216, "standard_error": 0.064, "cells": 125, "mean_from_the_stack_with_no_layer": -0.003}, "r2SCAN": {"vacuum_step_hafnia_less_silica_eV": -0.153, "slab_gap_eV": 3.276, "highest_filled_state_shares": {"Si": 0.01, "O": 0.95, "Hf": 0.03, "Pa": 0.0, "Ta": 0.01}, "lowest_empty_state_shares": {"Si": 0.42, "O": 0.51, "Hf": 0.0, "Pa": 0.06, "Ta": 0.0}, "threshold_shift_V": -1.654, "largest_force_left_eV_per_angstrom": 0.087, "dopants": {"Pa": {"effective_coordination_number": 5.71, "oxygen_bond_angstrom": 2.188, "share_of_its_oxygens_on_Si": 0.31, "share_of_its_oxygens_on_Hf": 0.69}, "Ta": {"effective_coordination_number": 4.39, "oxygen_bond_angstrom": 1.874, "share_of_its_oxygens_on_Si": 0.56, "share_of_its_oxygens_on_Hf": 0.33}}, "Si_O_Si_bridges": 41, "oxygens_on_one_Si": 13, "O_O_bonds": 0}, "structure_from_the_learned_potentials": {"cell_angstrom": [10.5, 10.5, 28.0], "elements": "Si O O Si O O Si O O O O O O O O O O O Si Si O Si O O O O Si Si O O Si O O Si Si O Si O Si Si O O O O Si Si O O O O O O O Si Si O O O Si Si Si O O Si O O O Si O O O Si O Hf Hf O Hf O O O Hf O O Hf O O O O O O Hf Hf Hf O O O O Hf O Hf Hf O O Hf Hf O O Hf O Hf Hf O Hf O Hf O Hf O O O O O Hf O O Hf O O O Hf O O O O O O O O O O O Hf O Hf Pa O Ta O O O O Ta O O O Pa O O", "tags": "11011001011100100110111101100100010001010000011110010010001101101000101011122212211221222112121122221112122112222112111122112212112121122122111211111111111111", "positions_angstrom": [[5.239, 9.734, 10.915], [3.911, 6.595, 9.753], [6.627, 9.704, 5.368], [1.543, 3.254, 12.401], [1.803, 8.545, 13.072], [6.718, 4.893, 7.562], [4.509, 2.993, 8.275], [5.879, 2.95, 9.155], [7.6, 8.615, 7.66], [0.818, 2.672, 13.729], [8.384, 6.417, 12.234], [6.59, 9.873, 9.994], [5.556, 5.339, 5.225], [1.045, 4.351, 5.886], [4.013, 9.877, 9.848], [8.348, 3.036, 8.226], [1.243, 9.675, 5.499], [7.732, 4.798, 10.004], [2.338, 7.589, 14.266], [0.204, 8.68, 6.276], [5.01, 8.234, 11.467], [9.172, 10.497, 13.621], [2.549, 0.351, 12.086], [1.091, 6.646, 14.719], [4.457, 6.346, 7.345], [8.186, 1.242, 13.332], [5.303, 6.933, 10.56], [7.862, 9.688, 6.445], [9.864, 2.401, 6.189], [0.042, 0.732, 9.173], [4.021, 10.445, 8.385], [7.293, 3.114, 5.777], [2.915, 6.08, 5.252], [0.624, 2.158, 9.483], [3.371, 5.82, 8.407], [4.822, 3.277, 6.696], [7.117, 3.914, 8.806], [8.989, 8.997, 9.78], [1.555, 5.878, 6.141], [7.456, 5.231, 11.568], [3.652, 4.265, 8.825], [3.831, 10.454, 5.264], [1.917, 5.953, 7.723], [3.85, 1.557, 8.474], [6.113, 4.17, 6.224], [1.35, 9.801, 12.156], [6.626, 7.335, 9.651], [3.128, 2.919, 12.43], [5.218, 0.325, 12.054], [1.891, 1.73, 6.118], [5.171, 9.845, 7.403], [0.035, 0.059, 12.71], [8.015, 0.734, 6.934], [0.844, 2.901, 6.622], [8.168, 7.514, 13.495], [9.223, 9.119, 5.767], [2.683, 10.059, 7.549], [0.941, 3.118, 8.235], [10.468, 9.518, 9.381], [7.455, 8.693, 9.28], [2.395, 0.167, 6.063], [2.914, 8.304, 15.597], [8.6, 9.02, 13.14], [8.362, 2.306, 6.755], [0.981, 9.26, 10.594], [4.749, 7.971, 5.346], [0.517, 7.113, 5.884], [4.431, 6.442, 5.73], [3.535, 6.586, 13.713], [0.293, 8.938, 7.883], [0.932, 2.7, 10.896], [5.069, 9.499, 5.804], [10.21, 8.842, 17.126], [6.347, 2.024, 18.582], [9.014, 0.268, 17.109], [3.611, 9.053, 20.956], [4.728, 7.305, 21.244], [6.093, 0.302, 22.717], [4.444, 5.492, 17.517], [3.609, 5.558, 20.956], [4.726, 0.304, 21.242], [6.545, 7.542, 13.564], [7.636, 1.992, 16.859], [7.392, 9.047, 22.345], [3.611, 2.056, 20.954], [10.186, 7.2, 19.156], [8.861, 5.551, 20.956], [6.137, 2.048, 20.758], [8.536, 0.298, 22.767], [10.198, 5.415, 16.97], [8.715, 7.307, 16.945], [2.143, 9.052, 22.349], [0.829, 5.524, 18.643], [3.287, 3.806, 22.768], [2.45, 1.752, 17.513], [5.334, 6.996, 15.924], [8.536, 3.796, 22.766], [4.726, 3.807, 21.242], [8.541, 7.3, 22.773], [7.388, 2.047, 22.343], [7.338, 2.915, 14.032], [7.74, 9.094, 16.927], [6.081, 4.644, 14.466], [2.14, 2.054, 22.344], [3.578, 3.699, 17.412], [0.844, 3.804, 22.718], [8.862, 9.047, 20.956], [0.935, 8.81, 18.625], [5.852, 5.734, 11.534], [9.98, 7.299, 21.248], [9.976, 3.799, 21.243], [0.891, 9.043, 20.765], [7.391, 5.548, 22.345], [2.109, 3.933, 18.768], [6.49, 9.108, 18.621], [3.292, 7.306, 22.775], [0.867, 2.181, 18.654], [4.956, 7.461, 19.077], [7.579, 5.487, 17.018], [9.438, 0.065, 15.208], [6.139, 9.046, 20.761], [6.099, 7.3, 22.718], [8.735, 3.754, 17.221], [5.183, 9.202, 17.036], [6.094, 3.802, 22.716], [2.14, 5.555, 22.348], [4.98, 2.223, 16.972], [0.887, 2.048, 20.76], [7.398, 3.774, 18.803], [6.252, 5.552, 18.585], [6.138, 5.55, 20.76], [2.266, 4.217, 15.934], [0.889, 5.548, 20.762], [10.074, 3.803, 19.095], [2.081, 6.995, 18.168], [3.286, 0.306, 22.767], [8.86, 2.047, 20.952], [4.989, 0.377, 19.033], [0.849, 7.299, 22.723], [0.845, 0.304, 22.718], [0.011, 0.259, 18.966], [3.869, 7.52, 17.277], [2.725, 9.441, 18.033], [9.976, 0.298, 21.243], [3.86, 0.318, 16.867], [7.461, 7.295, 18.692], [3.981, 1.334, 13.143], [1.179, 4.81, 12.575], [10.156, 2.142, 17.118], [8.751, 7.027, 14.924], [8.91, 3.788, 15.125], [5.345, 6.303, 14.269], [3.388, 0.621, 14.757], [7.658, 3.877, 12.372], [5.473, 2.14, 13.917], [0.543, 4.635, 14.723], [4.917, 3.659, 19.137], [7.613, 0.331, 18.804]]}, "structure_after_r2SCAN": {"cell_angstrom": [10.5, 10.5, 28.0], "elements": "Si O O Si O O Si O O O O O O O O O O O Si Si O Si O O O O Si Si O O Si O O Si Si O Si O Si Si O O O O Si Si O O O O O O O Si Si O O O Si Si Si O O Si O O O Si O O O Si O Hf Hf O Hf O O O Hf O O Hf O O O O O O Hf Hf Hf O O O O Hf O Hf Hf O O Hf Hf O O Hf O Hf Hf O Hf O Hf O Hf O O O O O Hf O O Hf O O O Hf O O O O O O O O O O O Hf O Hf Pa O Ta O O O O Ta O O O Pa O O", "tags": "11011001011100100110111101100100010001010000011110010010001101101000101011122212211221222112121122221112122112222112111122112212112121122122111211111111111111", "positions_angstrom": [[5.154, 9.702, 10.903], [3.848, 6.624, 9.741], [6.627, 9.704, 5.368], [1.212, 3.156, 12.42], [1.496, 8.328, 12.976], [6.718, 4.893, 7.562], [4.509, 2.993, 8.275], [5.882, 2.944, 9.142], [7.6, 8.615, 7.66], [0.411, 2.535, 13.672], [8.18, 6.1, 12.328], [6.514, 9.859, 9.993], [5.556, 5.339, 5.225], [1.045, 4.351, 5.886], [3.954, 9.793, 9.807], [8.348, 3.036, 8.226], [1.243, 9.675, 5.499], [7.702, 4.808, 9.99], [2.031, 7.329, 14.122], [0.204, 8.68, 6.276], [4.998, 8.203, 11.486], [8.871, 10.181, 13.524], [2.303, 0.183, 12.024], [0.852, 6.358, 14.66], [4.457, 6.346, 7.345], [7.846, 0.877, 13.159], [5.246, 6.916, 10.544], [7.862, 9.688, 6.445], [9.864, 2.401, 6.189], [-0.053, 0.704, 9.113], [4.021, 10.445, 8.385], [7.293, 3.114, 5.777], [2.915, 6.08, 5.252], [0.493, 2.14, 9.44], [3.371, 5.82, 8.407], [4.822, 3.277, 6.696], [7.117, 3.914, 8.806], [8.906, 8.985, 9.766], [1.555, 5.878, 6.141], [7.262, 5.013, 11.552], [3.652, 4.265, 8.825], [3.831, 10.454, 5.264], [1.917, 5.953, 7.723], [3.85, 1.557, 8.474], [6.113, 4.17, 6.224], [1.104, 9.629, 12.112], [6.555, 7.319, 9.623], [2.8, 2.795, 12.481], [5.004, 0.334, 11.984], [1.891, 1.73, 6.118], [5.171, 9.845, 7.403], [-0.238, -0.165, 12.663], [8.015, 0.734, 6.934], [0.844, 2.901, 6.622], [7.934, 7.203, 13.555], [9.223, 9.119, 5.767], [2.683, 10.059, 7.549], [0.941, 3.118, 8.235], [10.374, 9.499, 9.347], [7.382, 8.683, 9.275], [2.395, 0.167, 6.063], [2.575, 8.073, 15.463], [8.419, 8.657, 13.077], [8.362, 2.306, 6.755], [0.863, 9.152, 10.536], [4.749, 7.971, 5.346], [0.517, 7.113, 5.884], [4.431, 6.442, 5.73], [3.259, 6.418, 13.5], [0.293, 8.938, 7.883], [0.703, 2.649, 10.874], [5.069, 9.499, 5.804], [9.704, 8.378, 16.972], [5.744, 1.504, 18.434], [8.475, -0.24, 17.007], [2.966, 8.524, 20.787], [4.083, 6.776, 21.076], [5.448, -0.227, 22.549], [3.856, 4.954, 17.338], [2.964, 5.03, 20.788], [4.081, -0.225, 21.074], [6.316, 7.336, 13.671], [7.079, 1.5, 16.749], [6.747, 8.518, 22.177], [2.966, 1.527, 20.786], [9.557, 6.662, 18.925], [8.216, 5.022, 20.788], [5.492, 1.519, 20.59], [7.891, -0.231, 22.599], [9.658, 4.926, 16.836], [8.224, 6.795, 17.007], [1.498, 8.523, 22.181], [0.31, 4.973, 18.492], [2.642, 3.277, 22.6], [1.871, 1.219, 17.366], [4.875, 6.486, 15.858], [7.891, 3.267, 22.598], [4.08, 3.278, 21.074], [7.896, 6.771, 22.605], [6.743, 1.518, 22.175], [7.005, 2.575, 13.815], [7.232, 8.567, 16.851], [5.802, 4.409, 14.112], [1.495, 1.525, 22.176], [2.992, 3.151, 17.308], [0.199, 3.276, 22.55], [8.217, 8.518, 20.787], [0.38, 8.289, 18.482], [5.706, 5.637, 11.452], [9.335, 6.77, 21.079], [9.331, 3.27, 21.075], [0.246, 8.514, 20.597], [6.746, 5.02, 22.177], [1.543, 3.38, 18.695], [5.906, 8.627, 18.494], [2.647, 6.778, 22.607], [0.293, 1.655, 18.507], [4.341, 6.926, 18.912], [7.056, 5.007, 16.918], [9.013, -0.295, 15.12], [5.494, 8.517, 20.593], [5.454, 6.771, 22.55], [8.157, 3.227, 17.123], [4.634, 8.701, 16.918], [5.449, 3.274, 22.548], [1.495, 5.026, 22.18], [4.377, 1.665, 16.848], [0.242, 1.519, 20.592], [6.783, 3.267, 18.664], [5.662, 5.041, 18.427], [5.493, 5.021, 20.592], [1.605, 3.892, 15.96], [0.244, 5.019, 20.594], [9.482, 3.303, 18.925], [1.502, 6.487, 18.003], [2.641, -0.223, 22.599], [8.215, 1.518, 20.784], [4.403, -0.151, 18.877], [0.204, 6.77, 22.555], [0.2, -0.225, 22.55], [-0.589, -0.261, 18.808], [3.32, 6.99, 17.151], [2.166, 8.913, 17.919], [9.331, -0.23, 21.075], [3.256, -0.242, 16.687], [6.846, 6.787, 18.619], [3.656, 1.182, 13.101], [0.819, 4.694, 12.601], [9.582, 1.644, 17.0], [8.518, 6.583, 14.926], [8.424, 3.373, 15.019], [5.036, 6.05, 14.126], [2.994, 0.342, 14.613], [7.356, 3.54, 12.139], [5.12, 1.911, 13.995], [-0.011, 4.455, 14.702], [4.301, 3.143, 18.976], [7.03, -0.162, 18.675]]}, "run_times": ["melt and quench of 2 cells with the learned potential PET-MAD, 64 runs (158 atoms): 1,996 to 6,061 s each on 4 vCPUs (AMD EPYC, Intel Xeon).", "r²SCAN relaxation, 128 runs (158 atoms): 222 to 3,724 s each on 16 vCPUs (AMD EPYC, Intel Xeon).", "HSE06 single point, 4 runs (158 atoms): 370 to 707 s each on 16 vCPUs (AMD EPYC, Intel Xeon)."]}